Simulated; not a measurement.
{"defect": "La in place of Zr", "place": "10.7 Å from the electrode's outer plane at interface 2, in the monoclinic ZrO₂", "stack": "monoclinic ZrO₂(010) between TiN(001) electrodes", "series": ["La in place of the oxide's cation, in a stack of monoclinic ZrO₂(010) between TiN(001) electrodes, by its depth", "Impurities in place of the oxide's cation in the middle of the oxide, in a stack of monoclinic ZrO₂(010) between TiN(001) electrodes, by the element", "La in place of the oxide's cation in the middle of the oxide, for monoclinic ZrO₂ between electrodes, by the electrode"], "model": "The clean cell has 288 atoms and an area of 108 Å², with sides of 10.7 and 10.8 Å. It repeats the electrode and the oxide with no vacuum, so it's a shorted capacitor with two interfaces, whose outer planes of metal are 21.6 Å apart. The electrode is 5 atomic planes of rock-salt TiN(001). It's strained by +3.3% and −2.3% in the plane, to fit the oxide, which has r²SCAN's lattice. The oxide has its exact formula, with no further oxygen for the electrode. From interface 1 to 2, its planes of 8 cations have 12, 12, 16, 16, 16, 16, 13 and 11 O atoms before, between and after them. The electrode has drawn O outwards, so that the oxide's outer layers are rebuilt and have O vacancies of their own. The learned potential PET-MAD annealed its faces from 2200 K, with springs that kept the electrode whole and the layers from mixing. r²SCAN took the lowest of 3 such stacks, tried 14 local disturbances on it (none of the last round lowered it by over 0.06 eV), and relaxed its atoms and period. It is one model, and a real interface has many structures. This stack's scavenging energies on an inner site of N are for the electrode's middle plane. ", "method": "Plane-wave PAW DFT, with waves that fade out about a cutoff of 510 eV and end at 561, a shifted 2×2×1 k-mesh and 0.2 eV of Gaussian smearing, extrapolated to none. The meta-GGA r²SCAN and the screened hybrid HSE06 each relaxed all the atoms, and the meta-GGA LAK is a single point on r²SCAN's structures. Each functional's last run had a search for lower electronic states, and a free spin unless a note says otherwise. A hybrid gives the oxide the widest gap of these, and is the least suited to the metal. The learned potential PET-MAD relaxed 14 starts at this site. r²SCAN relaxed 3 of the resulting forms, and then the lowest with its ions moved as for a higher and a lower charge. HSE06 began from r²SCAN's lowest, from any near rival of another charge, and with those moves if a level lay near the Fermi level. Before r²SCAN's lowest form was chosen, another learned potential relaxed 64 distortions of the best so far, which gave no new form to try. The lattice is the clean stack's. Every formation energy includes r²SCAN's step to a 4×4×1 mesh, which is +0.02 eV. The oxide's band edges are its bulk's in the same functional, lined up by the potential at its inner atoms. The cell is neutral, so any charge on the defect comes from the electrodes, whose Fermi level sets it. Every value is for this cell's 9.2 × 10¹³ defects per cm², with no correction to a lone defect. Inside the oxide that density favours smaller charges, lowers a positive defect's levels and raises a negative one's. No value has vibrations or temperature.", "known_errors": "Against 10 measured barriers for electrons, in stacks with stoichiometric interfaces, HSE06 was 1.34 eV off on average (42% of their size), mostly too low. That failed our check, as it did no better between like cases than predicting no change. Against 8 measured barriers for electrons, in stacks with oxidised interfaces, HSE06 was 0.80 eV off on average (25% of their size), mostly too low. That failed our check, as it did no better between like cases than predicting no change. A defect's shift of the barrier had the measured sign in 9 of 9 cases in HSE06, as a median over sites, though 7 of those medians were under 0.1 eV. No formation energy or size of a shift was checked. Where this model's barriers differ from a real gate's, a defect inside the oxide can take another charge there, and its energy differs by about its charge times that. In r²SCAN, doubling the cell's area (at one k-point) lowered the formation energies of charged defects inside the oxide by 0.07 to 0.21 eV in HfO₂ (four cases, averaging 3.5% of their mean size) and by 0.4 to 0.5 eV in SiO₂ (three, 23%). It moved two in amorphous Al₂O₃ by −0.1 and +0.7 eV, the second of which had rebuilt the small cell's glass, and two at an interface by up to 0.06 eV. A harder search, from other random starts, agreed within 0.02 eV in 22 of 23 sampled cases, and lowered one O vacancy in a glass by 1.4 eV (23%). Both used only PET-MAD. Further starts from another learned potential lowered 5 of 50 cases by over 0.1 eV, by a median of 0.4 eV (19%) and up to 4.8, and the method says whether this case had those. No search annealed, so a lower form can still be missed, above all in a glass.", "notes": ["In r²SCAN the bonding also changed over 5 Å from the defect (O262–Zr278 and Zr250–O262), which is particular to this model, and the bands' shifts include that dipole."], "conventions": "A formation energy exchanges atoms with double hcp La and hcp Zr. A solid element has its r²SCAN structure and no spin, and a hybrid's energy for a metal is a doubtful zero. Edges and peaks count from the Fermi level, and the near atoms' places from the defect, with z rising through the oxide from interface 1 to 2. The barrier runs from the Fermi level to the oxide's conduction edge, and HSE06's is for its own relaxed stack. The bands' shift fades towards a far electrode because the two are shorted. A peak is one in the density of Kohn–Sham states on the oxide's atoms near the defect, between −5 and +2.8 eV, and isn't a charge transition level. An orbital of both spins that lay wholly on those atoms would count as two states. The defect's charge state counts from the clean site, and is inferred from the count of electrons, the spin and the electrode's gain of Bader electrons, where those agree. Other charge states are given if they were found within 0.7 eV in r²SCAN, or 0.35 in HSE06. The electrode's gain is a tenth to four fifths of the charge, since the oxide's polarisation offsets part of it, and its outer layer can take part.", "the_site_in_the_clean_stack_in_r²SCAN": [{"atom": "Zr207", "bonds_angstrom": ["O 2.05", "O 2.09", "O 2.14", "O 2.16", "O 2.17", "O 2.25", "O 2.28"], "bader_charge": 2.68}], "formation_energy_eV": {"HSE06": 0.24, "LAK": 0.48, "r²SCAN": 0.33}, "inferred_charge_state": {"HSE06": "−1", "LAK": "−1", "r²SCAN": "−1"}, "agreement_of_the_functionals": {"formation_energy": "the same sign in all, with a spread of 0.24 eV, or 69% of its mean size"}, "relaxed_structure": {"HSE06": {"bonds_angstrom": {"La289": {"O199": 2.28, "O223": 2.28, "O195": 2.33, "O211": 2.4, "O217": 2.4, "O191": 2.43, "O213": 2.47}}, "largest_move_of_a_host_atom_angstrom": {"within 5 Å": 0.34, "beyond": 0.15}, "near_atoms_angstrom": {"La289": [0.0, 0.0, 0.0], "O199": [-0.15, -1.89, -1.25], "O223": [0.83, -1.0, 1.88], "O195": [1.31, 1.06, -1.61], "O211": [-1.94, -1.15, 0.81], "O217": [-1.38, 1.5, 1.27], "O191": [-1.54, 1.05, -1.56], "O213": [1.5, 1.49, 1.28], "Zr203": [-1.83, -2.82, -0.41], "Zr227": [2.63, -0.04, 2.26], "Zr181": [-0.05, 2.39, -2.56], "Zr228": [-2.73, -0.01, 2.24], "Zr201": [2.69, 2.31], "Zr202": [-2.67, 2.33, -0.32], "O187": [2.56, -1.66, -1.92], "Zr229": [-0.01, 2.34, 2.75], "O212": [3.45, -1.03, 0.72]}}, "r²SCAN": {"bonds_angstrom": {"La289": {"O199": 2.27, "O223": 2.31, "O195": 2.33, "O211": 2.4, "O217": 2.42, "O191": 2.44, "O213": 2.46}}, "new_bonds_between_host_atoms_angstrom": {"O247–Zr279": 2.81, "O262–Zr278": 2.53}, "broken_bonds_angstrom": {"Zr250–O262": 2.88}, "largest_move_of_a_host_atom_angstrom": {"within 5 Å": 0.4, "beyond": 0.4}}}, "electrons": {"HSE06": {"oxide_edges_nearest_the_defect_in_the_clean_stack_eV": {"valence": -4.55, "conduction": 0.66}, "those_edges_as_the_layer_of_defects_shifts_them_eV": {"valence": -4.28, "conduction": 0.93}, "peaks_that_it_adds_in_that_gap": "none found", "bader_electrons_gained_by_the_electrode": -0.37, "bader_charges": {"La289": 2.18, "O199": -1.33, "O223": -1.33, "O195": -1.38, "O211": -1.32, "O217": -1.38, "O191": -1.37}, "their_changes_from_the_clean_stack": {"O199": 0.01, "O223": 0.01, "O195": 0.01, "O211": 0.01, "O217": 0.01, "O191": 0.01}, "spin_on_the_near_atoms_muB": 0.0, "shift_of_the_oxide's_bands_eV_by_distance_from_that_interface": {"5 Å": 0.15, "7 Å": 0.24, "11 Å": 0.28, "14 Å": 0.22, "17 Å": 0.13}}, "LAK": {"oxide_edges_nearest_the_defect_in_the_clean_stack_eV": {"valence": -3.9}, "those_edges_as_the_layer_of_defects_shifts_them_eV": {"valence": -3.71, "conduction": 0.57}, "peaks_that_it_adds_in_that_gap": "none found", "bader_charges": {"La289": 2.17, "O199": -1.33, "O223": -1.33, "O195": -1.37, "O211": -1.31, "O217": -1.38, "O191": -1.37}, "their_changes_from_the_clean_stack": {"O199": 0.01, "O223": 0.01, "O195": 0.01, "O211": 0.02, "O217": 0.01, "O191": 0.02}, "spin_on_the_near_atoms_muB": 0.0, "shift_of_the_oxide's_bands_eV_by_distance_from_that_interface": {"4 Å": 0.07, "7 Å": 0.16, "11 Å": 0.19, "14 Å": 0.16, "17 Å": 0.1}}, "r²SCAN": {"oxide_edges_nearest_the_defect_in_the_clean_stack_eV": {"valence": -3.79, "conduction": 0.37}, "those_edges_as_the_layer_of_defects_shifts_them_eV": {"valence": -3.6, "conduction": 0.56}, "peaks_that_it_adds_in_that_gap": "none found", "bader_electrons_gained_by_the_electrode": -0.37, "bader_charges": {"La289": 2.14, "O199": -1.31, "O223": -1.31, "O195": -1.36, "O211": -1.3, "O217": -1.36, "O191": -1.35}, "their_changes_from_the_clean_stack": {"O199": 0.01, "O223": 0.01, "O195": 0.01, "O211": 0.02, "O217": 0.01, "O191": 0.02}, "spin_on_the_near_atoms_muB": 0.0, "shift_of_the_oxide's_bands_eV_by_distance_from_that_interface": {"4 Å": 0.07, "7 Å": 0.16, "11 Å": 0.19, "14 Å": 0.17, "17 Å": 0.1}}}, "run_times": ["search of the defect's forms with the learned potential PET-MAD (288 atoms): 179 s on 16 vCPUs (AMD EPYC).", "relaxation with r²SCAN (288 atoms): 156 s on 16 vCPUs (AMD EPYC).", "single point with r²SCAN, 5 runs (288 atoms): 542 to 1,804 s each on 32 vCPUs (AMD EPYC, AMD EPYC 9755).", "relaxation with r²SCAN, 7 runs (288 atoms): 339 to 1,606 s each on 32 vCPUs (AMD EPYC, AMD EPYC 9755, Intel Xeon).", "relaxations with a learned potential, and not DFT (288 atoms): 7 s on one shared H100.", "single point with HSE06, 2 runs (288 atoms): 288 to 314 s each on one H200.", "relaxation with HSE06, 2 runs (288 atoms): 61 to 131 s each on one H100.", "relaxation with HSE06 (288 atoms): 5,601 s on 60 vCPUs (Intel Xeon).", "single point with HSE06 (288 atoms): 304 s on one H100.", "single point with LAK, 2 runs (288 atoms): 827 to 1,447 s each on 32 vCPUs (AMD EPYC, AMD EPYC 9755)."]}